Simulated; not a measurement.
{"formula": "CaF2", "space_group": "Fm-3m", "property": "a dopant's or impurity's charge states, levels and formation energy", "of": {"defect": "Na on Ca's site"}, "series": ["Guests on Ca's site in CaF2 (Fm-3m)", "Na on Ca's site in different crystals"], "results": {"r²SCAN": {"method": {"name": "r²SCAN supercell at one k-point, searched from several starting structures in PBEsol, corrected for its size, and set against HSE06's band edges, with the energies of the states that are stable or nearly so from a larger supercell of 117 atoms", "program": "VASP 6.6.1 for the supercells and the alignment of the band edges, and our DFT code for the host's permittivities, gap in HSE06 and competing phases, with our own scripts for the search, the relaxations and the size correction", "known_error": "As it's run here, 23 levels of single acceptors were 0.20 eV from measured ones on average, or 48% of their mean depth, and mostly too deep. It gave no value for 1 more, which may be the harder ones. The tests of the method as it's run here weren't blind: the calculation, and our rules for which values count, were refined after results on those cases had been seen, though nothing was fitted to them. With earlier builds and no larger supercell, a blind test missed our pass mark on 15 acceptors, whose depths were 0.20 eV from measured ones on average (75% of the mean depth), and mostly too large. Localised holes have come out as much as 0.8 eV too deep, which for Zn in Ga₂O₃ was 108% of the measured depth. Formation energies were checked only for 8 interstitial 3d metals in Si, and were 0.43 eV (16%) from measured ones on average, and mostly too low.", "formation_energies": "They are VASP's, all raised by 0.02 eV, which is our DFT code's difference from it on single points at a charge of −1, each with its own elements. That is because VASP's PAW files here are lighter."}, "values": {"host_band_gap_in_HSE06_eV": 9.44, "stable_charges": [0, -1], "further_charges_may_be_stable": true, "transition_levels": [{"charges": "0/-1", "rests_on": "the carrier's orbital in the distorted cell without it, which avoids self-interaction", "above_valence_band_eV": 2.62, "below_conduction_band_eV": 6.83, "kind": "hole localised at the defect"}], "formation_energy_with_fermi_level_at_valence_band_top_eV": {"0": 0.6, "-1": 3.22}, "formation_energy_with_fermi_level_in_mid_gap_eV": -1.5, "growth_for_these_energies": {"favours_the_defect": "most", "chemical_potentials_from_elements_at_0_K_eV": {"Na": -4.82, "Ca": -10.54}, "in_equilibrium_with": ["F₂ gas at 1000 K and 1 bar", "solid NaF from the Materials Project"]}, "unpaired_electrons": {"0": 1, "-1": 0}, "capture_of_a_carrier": {"charge_before": 0, "captures": "electron", "zero_phonon_line_eV": 6.82, "relaxation_energy_eV": 2.96, "mean_phonon_energy_meV": 51, "huang_rhys_factor": 58.0, "classical_barrier_to_nonradiative_capture_eV": 1.26, "emission_peak_if_radiative_eV": 3.86, "emission_width_at_300_K_eV": 1.05}}, "bader_charges": {"method": "Bader's partition of r²SCAN's density in our DFT code, on VASP's structures and spins, in units of e. They are usually much smaller than formal charges.", "by_the_cell's_charge": {"−1": {"guest": 0.91, "atom_that_it_replaces": 1.69, "nearest_neighbours": [{"element": "F", "count": 8, "mean_charge": -0.85, "in_the_perfect_crystal": -0.85}]}}}, "second_code": {"method": "Our DFT code repeated the stable states in r²SCAN as single points on VASP's structures and spins, with its own PAW files and its own energies of the elements. It then searched each for a lower electronic state, with the spin free and the atoms held. The structures, the band edges, any change in a larger supercell and any hydrogen-like estimate are taken from the first calculation, so those aren't checked. For a localised carrier only the closed shell at its structure was repeated, since its energy is taken from that.", "levels_above_valence_band": {"(0/−1)": {"VASP_eV": 2.62, "dft_eV": 2.61, "difference_as_percent_of_the_gap": -0.1}}, "formation_energy_from_the_elements_in_mid_gap": {"VASP_eV": 4.21, "dft_eV": 4.23, "difference_as_percent": 0.5}, "search_by_charge": {"−1": "It found no state more than 0.05 eV lower."}}}, "HSE06": {"method": {"name": "HSE06 supercell at one k-point, with the atoms relaxed from where r²SCAN left them after a search in PBEsol, and also from where the other hybrid did, and corrected for its size, with r²SCAN's changes of energy in a larger supercell of 117 atoms", "program": "Our DFT code, after the semilocal runs in VASP 6.6.1, with our own scripts for the search, the relaxations and the size correction", "known_error": "As it's run here, 22 levels of single acceptors were 0.12 eV from measured ones on average, or 29% of their mean depth. It gave no value for 2 more, which may be the harder ones. The tests of the method as it's run here weren't blind: the calculation, and our rules for which values count, were refined after results on those cases had been seen, though nothing was fitted to them. It usually binds a localised hole less deeply than the study in r²SCAN does."}, "values": {"host_band_gap_eV": 9.44, "stable_charges": [1, 0, -1], "further_charges_may_be_stable": true, "transition_levels": [{"charges": "+1/0", "above_valence_band_eV": 0.61, "below_conduction_band_eV": 8.83}, {"charges": "0/-1", "above_valence_band_eV": 1.24, "below_conduction_band_eV": 8.2}], "capture_of_a_carrier": {"charge_before": 0, "captures": "electron", "zero_phonon_line_eV": 8.2, "relaxation_energy_eV": 3.42, "mean_phonon_energy_meV": 55, "huang_rhys_factor": 62.0, "classical_barrier_to_nonradiative_capture_eV": 1.68, "emission_peak_if_radiative_eV": 4.79, "emission_width_at_300_K_eV": 1.15}}}, "DD-RSH-CAM": {"method": {"name": "DD-RSH-CAM supercell at one k-point, with the atoms relaxed from where r²SCAN left them after a search in PBEsol, and corrected for its size, with r²SCAN's changes of energy in a larger supercell of 117 atoms", "program": "Our DFT code, after the semilocal runs in VASP 6.6.1, with our own scripts for the search, the relaxations and the size correction", "known_error": "As it's run here, 20 levels of single acceptors were 0.53 eV from measured ones on average, or 122% of their mean depth, and mostly too deep. We count that as a miss. It gave no value for 4 more, which may be the harder ones. The tests of the method as it's run here weren't blind: the calculation, and our rules for which values count, were refined after results on those cases had been seen, though nothing was fitted to them. Localised holes have come out over 1 eV too deep, which for Li in MgO is over 150% of the measured depth."}, "values": {"host_band_gap_eV": 13.34, "stable_charges": [1, 0, -1], "further_charges_may_be_stable": true, "transition_levels": [{"charges": "+1/0", "above_valence_band_eV": 3.28, "below_conduction_band_eV": 10.06}, {"charges": "0/-1", "above_valence_band_eV": 3.87, "below_conduction_band_eV": 9.47}], "capture_of_a_carrier": {"charge_before": 0, "captures": "electron", "zero_phonon_line_eV": 9.47, "relaxation_energy_eV": 3.92, "mean_phonon_energy_meV": 60, "huang_rhys_factor": 65.7, "classical_barrier_to_nonradiative_capture_eV": 1.96, "emission_peak_if_radiative_eV": 5.55, "emission_width_at_300_K_eV": 1.26}}}}, "agreement": "The functionals r²SCAN, HSE06 and DD-RSH-CAM agree that this defect can turn negative (an acceptor level), but not on whether it can also turn positive (a donor level): in r²SCAN it is stable at a charge of 0 and −1; in HSE06 and DD-RSH-CAM at +1, 0 and −1. A level counts here however deep it is, and needn't dope the crystal. Further charges may be stable in each. Of the levels that can be compared, (+1/0) differs most: HSE06 and DD-RSH-CAM put it 6% and 25% of the way up their gaps, and differ by 19% of the gap. These results aren't independent: the hybrids start from r²SCAN's structures and spins, or from each other's, and try no other charge, and r²SCAN takes HSE06's band edges.", "formation_energy_from_the_elements_in_mid_gap": {"about": "The guest comes from its element at 0 K, and any atom that it replaces returns to its own, so no compound limits their chemical potentials. The Fermi level is in the middle of HSE06's gap, and each method has its own lowest charge there. The elements have r²SCAN's structures and magnetic orders in each method, but for weak moments and moves worth under 0.05 eV, and any change that r²SCAN found in a larger supercell is added in each. Unless it's noted otherwise, the r²SCAN and rev-vdW-DF2 values are VASP's, shifted by our DFT code's difference from it on single points in r²SCAN. The HSE06 value comes from the same code and supercells as its levels, with no dispersion forces. The rev-vdW-DF2 value comes from single points in VASP on r²SCAN's structures and spins, at each charge within 0.5 eV of the lowest in r²SCAN. HSE06's and rev-vdW-DF2's formation energies haven't been checked against measurements.", "r²SCAN": {"program": "VASP, shifted towards our DFT code", "charge": -1, "energy_eV": 4.23}, "HSE06": {"program": "our DFT code", "charge": -1, "energy_eV": 4.17, "by_charge_with_fermi_level_at_valence_band_top_eV": {"+1": 7.04, "0": 7.65, "−1": 8.89}}, "rev-vdW-DF2": {"program": "VASP, shifted towards our DFT code", "charge": -1, "energy_eV": 4.08}, "agreement": {"on_the_sign": "they agree", "spread_eV": 0.15, "spread_as_percent_of_the_mean_size": 4}}, "explaining_quantities": {"about": "These are for the first supercell, and the charges that came out stable, except those whose energy is only an estimate. Each functional relaxes from the last one's structure, and stops once it's predicted to gain under 8 meV more (16 in r²SCAN, after its first step), so distances may be a few hundredths of an Å off its own minimum, or still the last one's. One k-point can split bonds that should be equal, by as much as 6% for a soft centre in a narrow gap, and so a splitting of that size doesn't show a real distortion. A guest's move off its site may be false too. Orbitals are Kohn–Sham ones at the supercell's one k-point, which misses the band edges, and count from that functional's own valence-band top with no correction for the cell's charge, so they aren't transition levels. The nearest atoms needn't all be bonded.", "host_band_edges_on_r²SCAN's_structure_with_the_mean_potentials_aligned": {"r²SCAN": {"valence_band_top_eV": 0.0, "conduction_band_bottom_eV": 8.04}, "HSE06": {"valence_band_top_eV": -1.04, "conduction_band_bottom_eV": 8.41}}, "host_static_permittivity_in_r²SCAN_principal_values": [7.2, 7.2, 7.2], "r²SCAN": {"moments_and_shares": "within VASP's atomic spheres", "nearest_atoms_of_the_replaced_atom_Å": {"F": [2.35, 2.35, 2.35, 2.35, 2.35, 2.35, 2.35, 2.35]}, "by_charge": {"0": {"nearest_atoms_Å": {"F": [2.26, 2.28, 2.29, 2.39, 2.4, 2.4, 2.44, 2.46]}, "guest_off_its_site_Å": 0.23, "largest_move_of_a_host_atom_Å": 0.46, "percent_of_the_trapped_carrier_on_the_guest": 0}, "-1": {"no_atom_moved_in_this_functional": true, "nearest_atoms_Å": {"F": [2.42, 2.43, 2.43, 2.44, 2.44, 2.44, 2.44, 2.45]}, "guest_off_its_site_Å": 0.01, "largest_move_of_a_host_atom_Å": 0.08, "the_cell's_moment_μB": 0, "highest_filled_orbital": {"eV": 0.15, "percent_on_the_guest": 0}, "lowest_empty_orbital": {"eV": 8.65, "percent_on_the_guest": 3}}}}, "HSE06": {"moments_and_shares": "Hirshfeld's and Voronoi's, in our DFT code", "nearest_atoms_of_the_replaced_atom_Å": {"F": [2.35, 2.35, 2.35, 2.35, 2.35, 2.35, 2.35, 2.35]}, "by_charge": {"+1": {"nearest_atoms_Å": {"F": [2.28, 2.29, 2.33, 2.37, 2.37, 2.4, 2.42, 2.53]}, "guest_off_its_site_Å": 0.23, "largest_move_of_a_host_atom_Å": 0.49, "the_cell's_moment_μB": 2, "moment_on_the_guest_μB": 0.0, "highest_filled_orbital": {"eV": -0.01, "percent_on_the_guest": 0}, "lowest_empty_orbital": {"eV": 2.78, "percent_on_the_guest": 0}}, "0": {"nearest_atoms_Å": {"F": [2.26, 2.28, 2.31, 2.4, 2.43, 2.44, 2.45, 2.47]}, "guest_off_its_site_Å": 0.26, "largest_move_of_a_host_atom_Å": 0.48, "the_cell's_moment_μB": 1, "moment_on_the_guest_μB": 0.0, "highest_filled_orbital": {"eV": 0.06, "percent_on_the_guest": 0}, "lowest_empty_orbital": {"eV": 3.09, "percent_on_the_guest": 0}}, "-1": {"no_atom_moved_in_this_functional": true, "nearest_atoms_Å": {"F": [2.42, 2.43, 2.43, 2.44, 2.44, 2.44, 2.44, 2.45]}, "guest_off_its_site_Å": 0.01, "largest_move_of_a_host_atom_Å": 0.08, "the_cell's_moment_μB": 0, "highest_filled_orbital": {"eV": 0.14, "percent_on_the_guest": 0}, "lowest_empty_orbital": {"eV": 10.07, "percent_on_the_guest": 2}}}}, "DD-RSH-CAM": {"moments_and_shares": "Hirshfeld's and Voronoi's, in our DFT code", "nearest_atoms_of_the_replaced_atom_Å": {"F": [2.35, 2.35, 2.35, 2.35, 2.35, 2.35, 2.35, 2.35]}, "by_charge": {"+1": {"nearest_atoms_Å": {"F": [2.23, 2.28, 2.3, 2.36, 2.37, 2.4, 2.4, 2.58]}, "guest_off_its_site_Å": 0.21, "largest_move_of_a_host_atom_Å": 0.57, "the_cell's_moment_μB": 2, "moment_on_the_guest_μB": 0.0, "highest_filled_orbital": {"eV": 0.04, "percent_on_the_guest": 0}, "lowest_empty_orbital": {"eV": 7.85, "percent_on_the_guest": 1}}, "0": {"nearest_atoms_Å": {"F": [2.25, 2.28, 2.29, 2.4, 2.44, 2.45, 2.48, 2.51]}, "guest_off_its_site_Å": 0.27, "largest_move_of_a_host_atom_Å": 0.53, "the_cell's_moment_μB": 1, "moment_on_the_guest_μB": 0.0, "highest_filled_orbital": {"eV": 0.09, "percent_on_the_guest": 0}, "lowest_empty_orbital": {"eV": 8.5, "percent_on_the_guest": 0}}, "-1": {"nearest_atoms_Å": {"F": [2.45, 2.45, 2.45, 2.45, 2.46, 2.46, 2.46, 2.46]}, "guest_off_its_site_Å": 0.01, "largest_move_of_a_host_atom_Å": 0.1, "the_cell's_moment_μB": 0, "highest_filled_orbital": {"eV": 0.1, "percent_on_the_guest": 0}, "lowest_empty_orbital": {"eV": 13.97, "percent_on_the_guest": 2}}}}}, "structure": {"host": {"relaxed_in": "r²SCAN", "relaxed_by": "our DFT code", "cell": {"a": 5.438}, "sites": [["Ca", "4a", 0, 0, 0], ["F", "8c", 0.25, 0.25, 0.25]], "starting_structure": "a measured one from the Crystallography Open Database"}, "defect_in_r²SCAN": {"supercell_vectors_Å": [[-2.719, 5.438, 8.157], [8.157, 5.438, 2.719], [-8.157, 5.438, -2.719]], "the_16_nearest_atoms_from_the_guest_by_charge_Å": {"0": [["F", -1.27, -1.25, -1.38], ["F", 1.48, 1.46, 0.93], ["F", -1.25, -1.25, 1.44], ["F", 1.51, 1.51, -1.07], ["F", 1.54, -1.23, -1.37], ["F", -1.21, 1.56, -1.38], ["F", -1.22, 1.55, 1.44], ["F", 1.56, -1.24, 1.45], ["Ca", -2.55, -2.54, 0.05], ["Ca", 0.14, -2.54, -2.66], ["Ca", -2.52, 0.2, -2.68], ["Ca", -2.55, 0.17, 2.73], ["Ca", 0.15, -2.54, 2.76], ["Ca", -2.53, 2.84, 0.02], ["Ca", 2.85, -2.54, 0.02], ["Ca", 2.89, 0.11, -2.66]], "-1": [["F", 1.4, 1.4, 1.4], ["F", 1.4, 1.4, -1.41], ["F", 1.4, -1.41, 1.41], ["F", -1.42, 1.4, 1.41], ["F", 1.4, -1.41, -1.41], ["F", -1.41, 1.4, -1.41], ["F", -1.41, -1.41, 1.41], ["F", -1.42, -1.41, -1.41], ["Ca", 2.69, 2.68, 0.0], ["Ca", -0.01, 2.68, 2.69], ["Ca", 0.0, 2.68, -2.7], ["Ca", 2.7, 0.0, 2.69], ["Ca", -2.7, 2.68, -0.01], ["Ca", 2.69, -2.69, 0.0], ["Ca", -0.01, -2.69, 2.69], ["Ca", 2.69, -0.01, -2.71]]}}}, "notes": {"on all the methods": ["Charges from +1 to −1 were calculated, in a supercell of 60 atoms whose images lie 10.2 Å apart. There, at one mean-value k-point, away from Γ, VASP relaxed twelve defect structures with PBEsol, and then, with r²SCAN, the best at each charge that the defect held. A relaxation stops, often at its first step in the second functional, once it is predicted to gain under 4 meV more in the first or 8 meV in the second (16 after its first step), and that gain is counted. One that runs out of steps may have up to 50 meV left. The size correction (after Kumagai and Oba) uses a static permittivity of 7.2. Of the structures in PBEsol, 4 began from random distortions, at a charge of −1. Where PBEsol left other forms near the best there, the lowest few were relaxed in r²SCAN too. That stage found no clearly lower state that is counted.", "Only the nearest neighbours are listed, so longer bonds may be left out.", "Every value leaves out spin–orbit coupling, which in r²SCAN hardly changes the host's gap.", "The host was relaxed with its symmetry kept. On a coarser k-mesh that both codes took, VASP's gap with the supercell's PAW files differs from our DFT code's in HSE06 by −0.006 eV (−0.1%), and in DD-RSH-CAM by −0.030 eV (−0.2%).", "DD-RSH-CAM's share of exact exchange comes from the electronic permittivity in r²SCAN, and wasn't made self-consistent. Fitted to the screening in the random-phase approximation on r²SCAN's bands, its inverse range is 1.51 Å⁻¹.", "The search can still miss a lower structure. In 91 settled defects of a random sample, twelve further random starting structures at each charge that they held lowered the least energy at some Fermi level by over 0.1 eV in 11, in r²SCAN's first supercell. The median of those falls was 0.4 eV (17% of the gap), and the largest 1.9 eV. Counting unstable charges too, 27 of 424 states fell by over 0.1 eV. This record's values include no such further random structures.", "To scale any error here, 0.1 eV is 1.1% of this crystal's gap in HSE06. The tests and other runs of ours that the methods' notes cite mostly used earlier builds of the programs."], "on r²SCAN": ["Aligned by the mean electrostatic potential, HSE06's valence-band top lies 1.04 eV below r²SCAN's, and its conduction-band bottom 0.37 eV above r²SCAN's, whose gap is 8.04 eV with the supercell's settings. Unless it is said below, a deep level stays put while those edges move, so its depth changes by that edge's shift.", "With r²SCAN, VASP also relaxed the states that are stable or nearly so in a larger supercell, of 117 atoms whose images lie 12.8 Å apart, and corrected them likewise. That changed their energies by +0.02 eV at 0 with the hole trapped and +0.06 eV at −1. The results include those changes, while the structures and the relaxation that follows a capture are the first cell's. Any other charge takes the change of the nearest one that was repeated without a trapped carrier. Counting from the valence-band top, the first cell alone gave (0/−1) at 2.58 eV.", "At the level (0/−1) the hole is localised on a pair of F that were 2.82 Å apart. Its energy is taken from the orbital that it empties, in the distorted cell with that orbital filled, since r²SCAN would spread it out, and moves with the valence-band top from r²SCAN to HSE06. It isn't known whether the defect can turn positive, since no starting structure put a second hole into the first one's distortion.", "At a charge of −1, it has 8 F at 2.44 Å, where Ca had 8 F at 2.35 Å. At a charge of 0 the defect has the localised hole. It is shared by two F, which close from 2.82 to 2.00 Å and hold 51% and 45% of its orbital.", "At a charge of 0 the defect can capture an electron from the conduction-band bottom, which frees 6.82 eV. The atoms then move, by 4.0 amu^½ Å in mass-weighted distance, and give 2.96 eV to phonons, so the emission peaks at 3.86 eV. Of that relaxation, 0.69 eV is the correction for the cell's size, mostly for the ions' polarisation beyond it. The motion and its forces are only those within the cell. By the forces that set off that motion, the phonons' mean energy is 51 meV, and so the Huang–Rhys factor is 58. That makes the band 0.92 eV wide at half its height in the cold, and 1.05 eV at 300 K. The two states' parabolas cross 1.3 eV up, which is the classical barrier to capture without light. Any error in HSE06's gap passes into these energies. Stiff modes rule the phonons' mean energy, so the Huang–Rhys factor is a lower bound. In our tests of an earlier version of this method in GaN, emission peaks were 0.15 to 0.9 eV too low, or 4 to 26% of its gap.", "By this method a hole also traps itself in the perfect crystal, by 1.76 eV, so no more than the rest of its depth binds it to the defect.", "F₂ is taken as no richer than at 1000 K and 1 bar, and all else is at 0 K. With the Fermi level less than 6.22 eV below the conduction-band bottom its energy is below zero, so it would form until it had pushed the Fermi level back.", "HSE06 often makes so wide a gap too narrow, by a few tenths of an eV or, in the widest, by over 2 eV, so levels may lie further from one edge or both than is given, and one just inside the true gap may be missed. The edges' error also passes into the formation energies of charged states, and of those with a shallow or localised carrier.", "The chemical potentials rest on energies at 0 K in r²SCAN, by our DFT code, of the elements, the host and any competing phases, each relaxed within its symmetry and searched for lower magnetic states in small cells. Those phases were picked from lists of known and predicted crystals by earlier calculations and learned potentials' estimates, so one may have been missed. Unmeasured cells that seem to be only the host with a little of the guest weren't counted."], "on HSE06": ["Our DFT code then relaxed the perfect cell and five of the defect's structures in HSE06, on the same lattice. The perfect cell's atoms hardly moved. The valence-band top is the perfect cell's highest level, moved by HSE06's step from its k-point to the true top, and the gap of 9.4 eV is HSE06's by our DFT code.", "At each structure's end our DFT code searched for a lower electronic state, with the net spin free. The atoms were held in that search, so it can miss a state that is lower only once they have moved. For the states that count it found none more than 0.03 eV lower.", "At a charge of +1 the defect was also relaxed from the structure and spin that it has in DD-RSH-CAM, which gave the state that counts, whose gain on relaxing is from there.", "With r²SCAN, VASP also relaxed the states that are stable or nearly so in a larger supercell, of 117 atoms whose images lie 12.8 Å apart, and corrected them likewise. That changed their energies by +0.02 eV at 0 and +0.06 eV at −1. HSE06 wasn't run in that cell, and its energies at those charges are given the same changes. Any other charge takes the change of the nearest one that was repeated without a trapped carrier. Where its own hole is spread and not trapped, that state takes the change of the one without it.", "As the Fermi level rises through the gap, the defect's charge goes from +1 to 0, then −1. (+1/0) lies 0.61 eV above the valence-band top and 8.83 eV below the conduction-band bottom. (0/−1) lies 1.24 eV above the valence-band top and 8.20 eV below the conduction-band bottom.", "Counting from the valence-band top, the study from r²SCAN's energies, in the same gap, has (0/−1) at 2.62 eV. That study's energy at a charge of 0 isn't plain r²SCAN's, whose self-interaction tends to spread a carrier. The trapped hole's energy is taken from its orbital, as calculated in the same structure without that carrier.", "At a charge of −1, it has 8 F at 2.44 Å, where Ca had 8 F at 2.35 Å. At a charge of 0, with one unpaired electron and 96% of the atoms' spin on two F, it has 8 F at 2.26 to 2.47 Å, where Ca had 8 F at 2.35 Å, and lies 0.3 Å off the site. At a charge of +1, with two unpaired electrons and 96% of the atoms' spin on four F, it has 8 F at 2.28 to 2.53 Å, where Ca had 8 F at 2.35 Å.", "The defect's own relaxation in HSE06 gained 0.12 eV at +1, 0.03 eV at 0 and 0.00 eV at −1. With self-interaction taken out, the study in r²SCAN traps a hole 2.62 eV from the valence-band top, at a charge of 0. Methods can differ by half an eV or more on such a carrier, even on one structure.", "At a charge of 0 the defect can capture an electron from the conduction-band bottom, which frees 8.20 eV. The atoms then move, by 4.3 amu^½ Å in mass-weighted distance, and give 3.42 eV to phonons, so the emission peaks at 4.79 eV. Of that relaxation, 0.70 eV is the correction for the cell's size, mostly for the ions' polarisation beyond it. The motion and its forces are only those within the cell. By the forces that set off that motion, the phonons' mean energy is 55 meV, and so the Huang–Rhys factor is 62. That makes the band 1.02 eV wide at half its height in the cold, and 1.15 eV at 300 K. The two states' parabolas cross 1.7 eV up, which is the classical barrier to capture without light. Any error in HSE06's gap passes into these energies. Stiff modes rule the phonons' mean energy, so the Huang–Rhys factor is a lower bound. This hybrid's light, as it's calculated here, wasn't checked against measurement.", "No starting structure put a second hole into the first one's distortion, so a state with two may lie lower than any here, which would deepen its level or add one.", "HSE06 often makes so wide a gap too narrow, by a few tenths of an eV or, in the widest, by over 2 eV, so levels may lie further from one edge or both than is given, and one just inside the true gap may be missed.", "The search can miss holes that are trapped on separate anions, and the hybrid was given a further start for them only where its notes say so, on one choice of atoms. So a state with several holes may lie lower than any here, by some tenths of an eV or more, which would move or add levels on the valence band's side."], "on DD-RSH-CAM": ["Our DFT code then relaxed the perfect cell and four of the defect's structures in DD-RSH-CAM, on the same lattice. The perfect cell's atoms hardly moved. The valence-band top is the perfect cell's highest level, moved by DD-RSH-CAM's step from its k-point to the true top, and the gap of 13.3 eV is DD-RSH-CAM's by our DFT code. DD-RSH-CAM's share of exact exchange falls from 100% at short range to 46% at long range, which is the inverse of the crystal's electronic permittivity, and is half way between at 0.3 Å.", "At each structure's end our DFT code searched for a lower electronic state, with the net spin free. The atoms were held in that search, so it can miss a state that is lower only once they have moved. At a charge of +1 the state that counts is that search's, with two unpaired electrons, and lies 5.19 eV below the state with no net spin from which the search began, which is part of its gain on relaxing.", "With r²SCAN, VASP also relaxed the states that are stable or nearly so in a larger supercell, of 117 atoms whose images lie 12.8 Å apart, and corrected them likewise. That changed their energies by +0.02 eV at 0 and +0.06 eV at −1. DD-RSH-CAM wasn't run in that cell, and its energies at those charges are given the same changes. Any other charge takes the change of the nearest one that was repeated without a trapped carrier. Where its own hole is spread and not trapped, that state takes the change of the one without it.", "As the Fermi level rises through the gap, the defect's charge goes from +1 to 0, then −1. (+1/0) lies 3.28 eV above the valence-band top and 10.06 eV below the conduction-band bottom. (0/−1) lies 3.87 eV above the valence-band top and 9.47 eV below the conduction-band bottom.", "Counting from the valence-band top, the study from r²SCAN's energies, in HSE06's gap of 9.4 eV, has (0/−1) at 2.62 eV. That puts (0/−1) 6.82 eV below HSE06's conduction-band bottom. That study's energy at a charge of 0 isn't plain r²SCAN's, whose self-interaction tends to spread a carrier. The trapped hole's energy is taken from its orbital, as calculated in the same structure without that carrier.", "At a charge of −1, it has 8 F at 2.46 Å, where Ca had 8 F at 2.35 Å. At a charge of 0, with one unpaired electron and 98% of the atoms' spin on two F, it has 8 F at 2.25 to 2.51 Å, where Ca had 8 F at 2.35 Å, and lies 0.3 Å off the site. At a charge of +1, with two unpaired electrons and 88% of the atoms' spin on three F, it has 8 F at 2.23 to 2.58 Å, where Ca had 8 F at 2.35 Å.", "The defect's own relaxation in DD-RSH-CAM gained 5.33 eV at +1, 0.09 eV at 0 and 0.01 eV at −1. With self-interaction taken out, the study in r²SCAN traps a hole 2.62 eV from the valence-band top, at a charge of 0. Methods can differ by half an eV or more on such a carrier, even on one structure.", "At a charge of 0 the defect can capture an electron from the conduction-band bottom, which frees 9.47 eV. The atoms then move, by 4.5 amu^½ Å in mass-weighted distance, and give 3.92 eV to phonons, so the emission peaks at 5.55 eV. Of that relaxation, 0.76 eV is the correction for the cell's size, mostly for the ions' polarisation beyond it. The motion and its forces are only those within the cell. By the forces that set off that motion, the phonons' mean energy is 60 meV, and so the Huang–Rhys factor is 66. That makes the band 1.14 eV wide at half its height in the cold, and 1.26 eV at 300 K. The two states' parabolas cross 2.0 eV up, which is the classical barrier to capture without light. Any error in DD-RSH-CAM's gap passes into these energies. Stiff modes rule the phonons' mean energy, so the Huang–Rhys factor is a lower bound. This hybrid's light, as it's calculated here, wasn't checked against measurement.", "No starting structure put a second hole into the first one's distortion, so a state with two may lie lower than any here, which would deepen its level or add one.", "In our tests on seven alkali halides, DD-RSH-CAM's gap was within 0.45 eV of the measured one in five, and 0.8 and 1.3 eV too wide in the two fluorides. So this gap may be too wide, and levels may lie nearer one edge or both than is given.", "The search can miss holes that are trapped on separate anions, and the hybrid was given a further start for them only where its notes say so, on one choice of atoms. So a state with several holes may lie lower than any here, by some tenths of an eV or more, which would move or add levels on the valence band's side."]}, "run_times": ["HSE06 single point, with a search for lower states, in our DFT code, 2 runs (60 atoms): 194 to 265 s each on 8 vCPUs (AMD EPYC, Intel Xeon).", "HSE06 relaxation, with a search for lower states, in our DFT code, 6 runs (60 atoms): 82 to 2,346 s each on 8 vCPUs (AMD EPYC, Intel Xeon).", "HSE06 band edges of the host in our DFT code (3 atoms): 7 s on 16 vCPUs (AMD EPYC).", "DD-RSH-CAM single point, with a search for lower states, in our DFT code, 2 runs (60 atoms): 257 to 270 s each on 8 vCPUs (AMD EPYC, Intel Xeon).", "DD-RSH-CAM relaxation, with a search for lower states, in our DFT code, 6 runs (60 atoms): 139 to 21,459 s each on 8 vCPUs (AMD EPYC, Intel Xeon).", "DD-RSH-CAM band edges of the host in our DFT code (3 atoms): 8 s on 16 vCPUs (AMD EPYC).", "HSE06 single point of a reference in our DFT code, 2 runs (1 atoms): 13 to 18 s each on 8 vCPUs (AMD EPYC).", "r²SCAN single point, with a search for lower states, in our DFT code, 3 runs (60 atoms): 30 to 113 s each on 8 vCPUs (AMD EPYC, Intel Xeon).", "r²SCAN single point of a reference in our DFT code, 2 runs (1 atoms): 3 s each on 8 vCPUs (AMD EPYC)."]}